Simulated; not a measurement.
{"series": "Wet etching by H₃PO₄, with 3 further water molecules: SiF₃ bound to a metal through O", "what_changes": "the group that leaves", "about": "These values are gathered from the members' own records, and the series may have further members that aren't given here. A pair of members is compared in the methods that have both. The methods disagree on it if two put it in opposite orders, each by more than any stated margin, and it's otherwise too close to tell if one is within that margin. Signs are counted likewise. A percentage is null where the mean size is within the margin. Agreement between methods doesn't show that they're right.", "quantities": [{"quantity": "the free-energy barrier at 25 °C, in kJ/mol, as the largest rise from the separate reactants, their complex or an intermediate", "methods_and_checks": ["Each cluster is a free molecule, whose name gives the bond that breaks after a dash, or as atoms 1 and 2 of its SMILES, and one step's rate isn't a film's etch rate. The functionals' values are def2-TZVPD single points by PySCF 2.15.1, in SMD water unless another continuum is named, on B3LYP-D4's structures, which a learned potential proposed, and with B3LYP-D4's vibrations. Any CCSD(T) is Psi4 1.11's DLPNO, with MP2's correction to the basis limit and ωB97M-V's solvation. The separate reactants are the cluster alone, and the etchant with its waters, each at 1 mol/L but for water, which is pure. Every method's barrier is along the path whose top is the lowest found by ωB97M-V, though it may start from a minimum beside that path, and every method's highest free energy is on that same path, which needn't be the lowest by the other methods. These calculations missed their check against measurements. ωB97M-V's barriers are 13 kJ/mol (17%) off on average for molecules in water, and order 49 of 53 clearly different pairs rightly, but its differences are about as far off as the measured ones are large. Against films' etch rates it's 27 kJ/mol (30%) off for Si, Ge and their compounds, and 44 (54%) too low for metals' oxides. It orders only 24 of 35 clear pairs of films rightly, and wrongly makes nitride faster than silica in dilute HF, and Ge slower than Si in H₂O₂.", "A metal starts with at most four neighbours here, fewer than it has in many solids, and so may react far more easily than its film. Its levels include its uptake of water, which is taken to be fast, so they aren't like for like with a nonmetal's. It can take up only the case's own few waters, which it shares with any second metal, so it may still have too few."], "members": [{"member": "SiF₃–OAl(OH)₂(H₂O)", "note": "Associative.", "ωB97M-V": 42.5, "PBE0-D3(BJ)": 43.3, "r²SCAN-D4": 41.9, "LC-ωPBE-D3(BJ)": 43.7, "ωB97M-V in C-PCM": 47.3}, {"member": "SiF₃–OAl(OH)₃⁻", "note": "Associative.", "ωB97M-V": 38.1, "PBE0-D3(BJ)": 47.2, "r²SCAN-D4": 44.3, "LC-ωPBE-D3(BJ)": 38.0, "ωB97M-V in C-PCM": 45.6}, {"member": "SiF₃–OGa(OH)₂(H₂O)", "note": "Associative.", "ωB97M-V": 41.0, "PBE0-D3(BJ)": 34.2, "r²SCAN-D4": 44.4, "LC-ωPBE-D3(BJ)": 35.1, "ωB97M-V in C-PCM": 47.8}, {"member": "SiF₃–OTi(OH)₃", "note": "Associative. Its record lists a doubt.", "ωB97M-V": 47.5, "PBE0-D3(BJ)": 50.8, "r²SCAN-D4": 46.0, "LC-ωPBE-D3(BJ)": 52.2, "ωB97M-V in C-PCM": 54.7}, {"member": "SiF₃–OZr(OH)₃", "note": "Associative. Its record lists a doubt.", "ωB97M-V": 55.8, "PBE0-D3(BJ)": 58.8, "r²SCAN-D4": 57.1, "LC-ωPBE-D3(BJ)": 64.0, "ωB97M-V in C-PCM": 61.6}, {"member": "SiF₃–OHf(OH)₃", "note": "Associative.", "ωB97M-V": 54.3, "PBE0-D3(BJ)": 59.4, "r²SCAN-D4": 57.6, "LC-ωPBE-D3(BJ)": 60.8, "ωB97M-V in C-PCM": 61.2}, {"member": "SiF₃–OSn(OH)₃", "note": "Associative.", "ωB97M-V": 35.1, "PBE0-D3(BJ)": 45.7, "r²SCAN-D4": 38.3, "LC-ωPBE-D3(BJ)": 35.7, "ωB97M-V in C-PCM": 51.0}], "agreement": {"margin": 4.0, "all methods": {"on_each_member's_sign": {"agree": 7, "disagree": 0}, "on_each_pair's_order": {"agree": 11, "disagree": 2, "too_close_to_tell": 8}}, "PBE0-D3(BJ) against ωB97M-V": {"on_each_member's_sign": {"agree": 7, "disagree": 0}, "on_each_pair's_order": {"agree": 13, "disagree": 1, "too_close_to_tell": 7}, "mean_difference": 3.59, "mean_absolute_difference_as_percent_of_the_mean_size": 12.3, "mean_absolute_difference_in_changes_between_members_as_percent_of_their_mean_size": 70.2}, "r²SCAN-D4 against ωB97M-V": {"on_each_member's_sign": {"agree": 7, "disagree": 0}, "on_each_pair's_order": {"agree": 13, "disagree": 0, "too_close_to_tell": 8}, "mean_difference": 2.19, "mean_absolute_difference_as_percent_of_the_mean_size": 6.2, "mean_absolute_difference_in_changes_between_members_as_percent_of_their_mean_size": 32.8}, "LC-ωPBE-D3(BJ) against ωB97M-V": {"on_each_member's_sign": {"agree": 7, "disagree": 0}, "on_each_pair's_order": {"agree": 16, "disagree": 0, "too_close_to_tell": 5}, "mean_difference": 2.17, "mean_absolute_difference_as_percent_of_the_mean_size": 8.7, "mean_absolute_difference_in_changes_between_members_as_percent_of_their_mean_size": 59.0}, "ωB97M-V in C-PCM against ωB97M-V": {"on_each_member's_sign": {"agree": 7, "disagree": 0}, "on_each_pair's_order": {"agree": 13, "disagree": 0, "too_close_to_tell": 8}, "mean_difference": 7.84, "mean_absolute_difference_as_percent_of_the_mean_size": 17.5, "mean_absolute_difference_in_changes_between_members_as_percent_of_their_mean_size": 36.7}}}, {"quantity": "the path's highest free energy above the separate reactants at 25 °C, in kJ/mol", "methods_and_checks": ["Each cluster is a free molecule, whose name gives the bond that breaks after a dash, or as atoms 1 and 2 of its SMILES, and one step's rate isn't a film's etch rate. The functionals' values are def2-TZVPD single points by PySCF 2.15.1, in SMD water unless another continuum is named, on B3LYP-D4's structures, which a learned potential proposed, and with B3LYP-D4's vibrations. Any CCSD(T) is Psi4 1.11's DLPNO, with MP2's correction to the basis limit and ωB97M-V's solvation. The separate reactants are the cluster alone, and the etchant with its waters, each at 1 mol/L but for water, which is pure. Every method's barrier is along the path whose top is the lowest found by ωB97M-V, though it may start from a minimum beside that path, and every method's highest free energy is on that same path, which needn't be the lowest by the other methods. These calculations missed their check against measurements. ωB97M-V's barriers are 13 kJ/mol (17%) off on average for molecules in water, and order 49 of 53 clearly different pairs rightly, but its differences are about as far off as the measured ones are large. Against films' etch rates it's 27 kJ/mol (30%) off for Si, Ge and their compounds, and 44 (54%) too low for metals' oxides. It orders only 24 of 35 clear pairs of films rightly, and wrongly makes nitride faster than silica in dilute HF, and Ge slower than Si in H₂O₂.", "A metal starts with at most four neighbours here, fewer than it has in many solids, and so may react far more easily than its film. Its levels include its uptake of water, which is taken to be fast, so they aren't like for like with a nonmetal's. It can take up only the case's own few waters, which it shares with any second metal, so it may still have too few."], "members": [{"member": "SiF₃–OAl(OH)₂(H₂O)", "ωB97M-V": 8.9, "PBE0-D3(BJ)": 21.4, "r²SCAN-D4": 3.3, "LC-ωPBE-D3(BJ)": 9.7, "ωB97M-V in C-PCM": 19.5}, {"member": "SiF₃–OAl(OH)₃⁻", "ωB97M-V": 27.7, "PBE0-D3(BJ)": 28.6, "r²SCAN-D4": 19.9, "LC-ωPBE-D3(BJ)": 26.6, "ωB97M-V in C-PCM": 24.4}, {"member": "SiF₃–OGa(OH)₂(H₂O)", "ωB97M-V": 15.3, "PBE0-D3(BJ)": 14.9, "r²SCAN-D4": 8.7, "LC-ωPBE-D3(BJ)": 14.7, "ωB97M-V in C-PCM": 16.9}, {"member": "SiF₃–OTi(OH)₃", "ωB97M-V": 32.9, "PBE0-D3(BJ)": 48.1, "r²SCAN-D4": 29.8, "LC-ωPBE-D3(BJ)": 40.8, "ωB97M-V in C-PCM": 38.0}, {"member": "SiF₃–OZr(OH)₃", "ωB97M-V": -1.4, "PBE0-D3(BJ)": 14.4, "r²SCAN-D4": -0.8, "LC-ωPBE-D3(BJ)": 4.9, "ωB97M-V in C-PCM": -10.9}, {"member": "SiF₃–OHf(OH)₃", "ωB97M-V": -8.9, "PBE0-D3(BJ)": 8.5, "r²SCAN-D4": -5.6, "LC-ωPBE-D3(BJ)": -3.0, "ωB97M-V in C-PCM": -19.1}, {"member": "SiF₃–OSn(OH)₃", "ωB97M-V": -16.2, "PBE0-D3(BJ)": -0.2, "r²SCAN-D4": -23.3, "LC-ωPBE-D3(BJ)": -14.0, "ωB97M-V in C-PCM": -1.7}], "agreement": {"margin": 4.0, "all methods": {"on_each_member's_sign": {"agree": 3, "disagree": 2, "too_close_to_tell": 2}, "on_each_pair's_order": {"agree": 17, "disagree": 3, "too_close_to_tell": 1}}, "PBE0-D3(BJ) against ωB97M-V": {"on_each_member's_sign": {"agree": 4, "disagree": 1, "too_close_to_tell": 2}, "on_each_pair's_order": {"agree": 19, "disagree": 1, "too_close_to_tell": 1}, "mean_difference": 11.1, "mean_absolute_difference_as_percent_of_the_mean_size": 70.3, "mean_absolute_difference_in_changes_between_members_as_percent_of_their_mean_size": 36.6}, "r²SCAN-D4 against ωB97M-V": {"on_each_member's_sign": {"agree": 5, "disagree": 0, "too_close_to_tell": 2}, "on_each_pair's_order": {"agree": 21, "disagree": 0}, "mean_difference": -3.76, "mean_absolute_difference_as_percent_of_the_mean_size": 30.6, "mean_absolute_difference_in_changes_between_members_as_percent_of_their_mean_size": 22.0}, "LC-ωPBE-D3(BJ) against ωB97M-V": {"on_each_member's_sign": {"agree": 5, "disagree": 0, "too_close_to_tell": 2}, "on_each_pair's_order": {"agree": 21, "disagree": 0}, "mean_difference": 3.06, "mean_absolute_difference_as_percent_of_the_mean_size": 22.3, "mean_absolute_difference_in_changes_between_members_as_percent_of_their_mean_size": 19.4}, "ωB97M-V in C-PCM against ωB97M-V": {"on_each_member's_sign": {"agree": 5, "disagree": 0, "too_close_to_tell": 2}, "on_each_pair's_order": {"agree": 18, "disagree": 2, "too_close_to_tell": 1}, "mean_difference": 1.26, "mean_absolute_difference_as_percent_of_the_mean_size": 49.2, "mean_absolute_difference_in_changes_between_members_as_percent_of_their_mean_size": 51.7}}}, {"quantity": "the free energy of the whole reaction with the neutral reagent, between separate molecules with no explicit water at 25 °C, in kJ/mol", "methods_and_checks": ["Each cluster is a free molecule, whose name gives the bond that breaks after a dash, or as atoms 1 and 2 of its SMILES, and one step's rate isn't a film's etch rate. The functionals' values are def2-TZVPD single points by PySCF 2.15.1, in SMD water unless another continuum is named, on B3LYP-D4's structures, which a learned potential proposed, and with B3LYP-D4's vibrations. Any CCSD(T) is Psi4 1.11's DLPNO, with MP2's correction to the basis limit and ωB97M-V's solvation. The separate reactants are the cluster alone, and the etchant with its waters, each at 1 mol/L but for water, which is pure.", "Against eight measured equilibria, ωB97M-V's net reactions are 28 kJ/mol (109%) too favourable for the four in which HF replaces a borate's OH, and 6 (47%) off on average for the rest."], "members": [{"member": "SiF₃–OAl(OH)₂(H₂O)", "ωB97M-V": 51.6, "PBE0-D3(BJ)": 52.1, "r²SCAN-D4": 52.1, "LC-ωPBE-D3(BJ)": 52.3, "CCSD(T)": 51.5, "ωB97M-V in C-PCM": 53.5}, {"member": "SiF₃–OAl(OH)₃⁻", "ωB97M-V": 65.9, "PBE0-D3(BJ)": 65.9, "r²SCAN-D4": 66.3, "LC-ωPBE-D3(BJ)": 65.9, "CCSD(T)": 65.2, "ωB97M-V in C-PCM": 73.1}, {"member": "SiF₃–OGa(OH)₂(H₂O)", "ωB97M-V": 45.4, "PBE0-D3(BJ)": 45.2, "r²SCAN-D4": 45.2, "LC-ωPBE-D3(BJ)": 45.9, "CCSD(T)": 43.2, "ωB97M-V in C-PCM": 46.1}, {"member": "SiF₃–OTi(OH)₃", "ωB97M-V": 41.4, "PBE0-D3(BJ)": 41.5, "r²SCAN-D4": 39.7, "LC-ωPBE-D3(BJ)": 42.3, "CCSD(T)": 41.2, "ωB97M-V in C-PCM": 41.1}, {"member": "SiF₃–OZr(OH)₃", "ωB97M-V": 50.3, "PBE0-D3(BJ)": 49.7, "r²SCAN-D4": 48.2, "LC-ωPBE-D3(BJ)": 51.2, "CCSD(T)": 50.3, "ωB97M-V in C-PCM": 47.4}, {"member": "SiF₃–OHf(OH)₃", "ωB97M-V": 53.0, "PBE0-D3(BJ)": 52.3, "r²SCAN-D4": 51.1, "LC-ωPBE-D3(BJ)": 53.6, "CCSD(T)": 52.2, "ωB97M-V in C-PCM": 50.1}, {"member": "SiF₃–OSn(OH)₃", "ωB97M-V": 25.7, "PBE0-D3(BJ)": 24.7, "r²SCAN-D4": 23.7, "LC-ωPBE-D3(BJ)": 26.6, "CCSD(T)": 24.1, "ωB97M-V in C-PCM": 25.1}], "agreement": {"margin": 4.0, "all methods": {"on_each_member's_sign": {"agree": 7, "disagree": 0}, "on_each_pair's_order": {"agree": 15, "disagree": 0, "too_close_to_tell": 6}}, "PBE0-D3(BJ) against ωB97M-V": {"on_each_member's_sign": {"agree": 7, "disagree": 0}, "on_each_pair's_order": {"agree": 17, "disagree": 0, "too_close_to_tell": 4}, "mean_difference": -0.271, "mean_absolute_difference_as_percent_of_the_mean_size": 0.9, "mean_absolute_difference_in_changes_between_members_as_percent_of_their_mean_size": 4.5}, "r²SCAN-D4 against ωB97M-V": {"on_each_member's_sign": {"agree": 7, "disagree": 0}, "on_each_pair's_order": {"agree": 16, "disagree": 0, "too_close_to_tell": 5}, "mean_difference": -1.0, "mean_absolute_difference_as_percent_of_the_mean_size": 2.6, "mean_absolute_difference_in_changes_between_members_as_percent_of_their_mean_size": 9.5}, "LC-ωPBE-D3(BJ) against ωB97M-V": {"on_each_member's_sign": {"agree": 7, "disagree": 0}, "on_each_pair's_order": {"agree": 17, "disagree": 0, "too_close_to_tell": 4}, "mean_difference": 0.643, "mean_absolute_difference_as_percent_of_the_mean_size": 1.4, "mean_absolute_difference_in_changes_between_members_as_percent_of_their_mean_size": 2.5}, "CCSD(T) against ωB97M-V": {"on_each_member's_sign": {"agree": 7, "disagree": 0}, "on_each_pair's_order": {"agree": 17, "disagree": 0, "too_close_to_tell": 4}, "mean_difference": -0.8, "mean_absolute_difference_as_percent_of_the_mean_size": 1.7, "mean_absolute_difference_in_changes_between_members_as_percent_of_their_mean_size": 6.8}, "ωB97M-V in C-PCM against ωB97M-V": {"on_each_member's_sign": {"agree": 7, "disagree": 0}, "on_each_pair's_order": {"agree": 15, "disagree": 0, "too_close_to_tell": 6}, "mean_difference": 0.443, "mean_absolute_difference_as_percent_of_the_mean_size": 5.0, "mean_absolute_difference_in_changes_between_members_as_percent_of_their_mean_size": 27.5}}}]}